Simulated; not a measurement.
{"formula": "PtCu2Zn", "space_group": "I-4m2", "property": "relaxed structure and formation energy", "method": {"name": "r²SCAN", "program": "our DFT code", "known_error": "On alloys and other crystals with few anions or none in our tests, it missed measured formation enthalpies by 0.05 eV per atom and volumes by 1.5% on average. Its competing phases and elements may have used any of our builds. Put on one zero, their energies agreed within 0.13 meV per atom in nine of ten, but about one magnetic run in fifty ended in another state."}, "notes": ["A learned potential took the relaxation's first steps, and DFT finished it. No distortion of lower symmetry was looked for, except any that an order of spins or orbitals brings, so the crystal may be unstable against one.", "The values with spin–orbit coupling rest on a further run, with no atom moved. All the others leave it out. In our tests on six compounds, our DFT code and VASP differed by 0.01 eV per atom on average in the coupling's effect on the formation energy.", "The hull is built from a list of measured and predicted phases of these elements, in the same method. Most of those were relaxed by a learned potential and then loosely by DFT, which in a few left the potential's cell as it was.", "In our tests the cohesive energies of 22 transition metals missed by 0.4 eV per atom on average, and a compound carries its elements' errors in proportion.", "The states at the Fermi level are averaged over about 0.1 eV.", "A label such as Cu1 counts that element's sites, in the structure's order.", "The formation energy is relative to fcc Pt, fcc Cu and hcp Zn."], "values": {"formation_energy_eV_per_atom": -0.308, "energy_above_hull_meV_per_atom": 25, "cohesive_energy_eV_per_atom": 4.04, "band_gap_eV": 0.0, "states_at_fermi_level_per_eV_per_atom": 0.25, "unenhanced_sommerfeld_coefficient_mJ_per_K2_per_mol_of_atoms": 0.59, "density_g_per_cm3": 12.45, "volume_Å3_per_atom": 12.93, "magnetic_order": "none", "formation_energy_with_spin_orbit_eV_per_atom": -0.293, "band_gap_with_spin_orbit_eV": 0.0, "states_at_fermi_level_with_spin_orbit_per_eV_per_atom": 0.26, "dimensions_of_bonding": 3, "is_polar": false, "nearest_neighbours_Å": {"Cu–Cu": 2.62, "Pt–Cu": 2.62, "Pt–Zn": 2.62}, "neighbours": {"Pt": "8 Cu (4 at 2.62 and 4 at 2.66 Å) and 4 Zn at 2.62 Å [cuboctahedron]", "Cu1": "4 Cu at 2.62 Å, 4 Zn at 2.62 Å and 4 Pt at 2.66 Å [cuboctahedron]", "Cu2": "4 Pt at 2.62 Å, 4 Cu at 2.62 Å and 4 Zn at 2.66 Å [cuboctahedron]", "Zn": "4 Pt at 2.62 Å and 8 Cu (4 at 2.62 and 4 at 2.66 Å) [cuboctahedron]"}, "shortest_distances_of_other_pairs_Å": {"Pt–Pt": 3.76, "Zn–Zn": 3.76}, "lowest_mixture_of_other_formulas": [{"formula": "PtZn", "space_group": "P4/mmm", "share_of_atoms": 0.5, "formation_energy_eV_per_atom": -0.632, "structure_is_from": "the Materials Project"}, {"formula": "Cu", "share_of_atoms": 0.5}], "energy_above_that_mixture_meV_per_atom": 8}, "structure": {"cell": {"a": 3.765, "c": 7.296}, "sites": [["Pt", "2a", 0, 0, 0], ["Cu", "2b", 0, 0, 0.5], ["Cu", "2c", 0, 0.5, 0.25], ["Zn", "2d", 0, 0.5, 0.75]], "relaxed_in": "r²SCAN", "before_relaxation": {"source": "a calculated one from the Alexandria database", "space_group": "I-4m2", "cell": {"a": 3.805, "c": 7.412}, "sites": [["Pt", "2a", 0, 0, 0], ["Cu", "2b", 0, 0, 0.5], ["Cu", "2c", 0, 0.5, 0.25], ["Zn", "2d", 0, 0.5, 0.75]]}}, "notes_on_the_results": {"notes": ["The crystal lies 25 meV per atom above another structure of this formula, one built by analogy in space group P4/mmm. That structure has a formation energy of −0.333 eV per atom and 12.9 Å³ per atom, and is listed with 4 atoms in its primitive cell. On its own mesh of k-points, that structure's gap is zero in r²SCAN.", "No lower state came from starting with parallel spins."]}, "run_times": {"relaxation_and_ground_state": ["The learned potential PET-MAD, first guess at the structure, which DFT may not use (4 atoms): 11 s on 4 vCPUs (AMD EPYC).", "Our DFT code, r²SCAN single point, 4 runs (4 atoms): from 5 s (600 k-points, light settings) to 8 s (600 k-points, spin-polarised, light settings) on 4 vCPUs (AMD EPYC), summing to 26 s.", "Our DFT code, r²SCAN relaxation (4 atoms, 800 k-points, 5 steps): 11 s on 4 vCPUs (AMD EPYC).", "Our DFT code, r²SCAN relaxation (4 atoms, 3,888 k-points, 6 steps): 13 s on 16 vCPUs (AMD EPYC).", "Our DFT code, r²SCAN single point with band energies (4 atoms, 864 k-points, bands at 336 k-points): 15 s on 4 vCPUs (AMD EPYC).", "Our DFT code, r²SCAN single point with density of states (4 atoms, 15×15×15 k-mesh): 21 s on 4 vCPUs (AMD EPYC).", "Our DFT code, r²SCAN+SOC single point with density of states (4 atoms, 15×15×15 k-mesh): 23 s on 16 vCPUs (AMD EPYC).", "Together these used 15 vCPU-minutes."]}}